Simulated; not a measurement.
{"formula": "Hf3Pd2PtGa3", "space_group": "P-6", "property": "electric field gradients and quadrupole couplings", "method": {"name": "r²SCAN", "program": "our DFT code", "known_error": "These runs use's own PAW data, which differ from the ground state's."}, "notes": ["The gradients are for atoms at rest. Vzz is the tensor's principal value of largest size. A coupling is the size of eQVzz/h, for the isotope's tabulated quadrupole moment Q (Stone, IAEA, INDC(NDS)-0833, 2021). A site's number counts its element's sites in the structure's order.", "Spin–orbit coupling is left out, which can move the gradients at and beside Hf and Pt. In our tests it moved some heavy elements' by next to nothing, and Bi's in Bi₂Se₃ by over half.", "We haven't compared a gradient at Pt with measurement, so the known error doesn't cover it."], "caution": "Some of these results are doubtful; see the notes after them.", "structure": {"cell": {"a": 7.145, "c": 6.956}, "sites": [["Hf", "3j", 0.0223, 0.4104, 0], ["Hf", "3k", 0.4142, 0.0274, 0.5], ["Pd", "1a", 0, 0, 0], ["Pd", "1b", 0, 0, 0.5], ["Pd", "2h", "1/3", "2/3", 0.2842], ["Pt", "2i", "2/3", "1/3", 0.2158], ["Ga", "6l", 0.004, 0.7348, 0.2501]], "relaxed_in": "r²SCAN", "starting_structure": "a calculated one from the Materials Project"}, "values": {"sites": {"Hf1": {"Vzz_1e21_V_per_m2": -15.3, "asymmetry": 0.98, "isotope": "177Hf", "quadrupole_coupling_size_MHz": 1243, "highest_NQR_line_MHz": 239}, "Hf2": {"Vzz_1e21_V_per_m2": 13.1, "asymmetry": 0.63, "isotope": "177Hf", "quadrupole_coupling_size_MHz": 1067, "highest_NQR_line_MHz": 219}, "Pd1": {"Vzz_1e21_V_per_m2": 7.62, "asymmetry": 0.0, "isotope": "105Pd", "quadrupole_coupling_size_MHz": 122, "highest_NQR_line_MHz": 36.5}, "Pd2": {"Vzz_1e21_V_per_m2": 7.02, "asymmetry": 0.0, "isotope": "105Pd", "quadrupole_coupling_size_MHz": 112, "highest_NQR_line_MHz": 33.6}, "Pd3": {"Vzz_1e21_V_per_m2": 3.72, "asymmetry": 0.0, "isotope": "105Pd", "quadrupole_coupling_size_MHz": 59.3, "highest_NQR_line_MHz": 17.8}, "Pt": {"Vzz_1e21_V_per_m2": 3.46, "asymmetry": 0.0, "Vzz_axis": "along c"}, "Ga": {"Vzz_1e21_V_per_m2": -3.58, "asymmetry": 0.94, "isotope": "69Ga", "quadrupole_coupling_size_MHz": 14.8, "highest_NQR_line_MHz": 8.43}}}, "ground_state": {"method": "r²SCAN", "program": "our DFT code", "energy_above_hull_meV_per_atom": 0, "magnetic_order": "none"}, "notes_on_the_results": {"notes": ["By Löwdin's projections in our DFT code, Pt's d orbitals hold 8.80 electrons, and dxy + dx²−y² − (dxz + dyz)/2 − dz² is −0.01, with z along the axis of Vzz. These counts move charge from anions to cations, so they compare only between sites with like neighbours, and to about 0.03 electron. A positive imbalance makes Vzz more positive, but uneven p orbitals, which aren't counted, often outweigh it.", "The gradient at Pd1, Pd2, Pd3 and Pt is what is left of large parts that cancel. In our repeats of gradients over 0.3 × 10²¹ V/m² that passed our other checks, our DFT code's and VASP's sizes differed by over a quarter at 3 of 36 sites of Pd.", "At Hf1, Hf2, Pd1, Pd2, Pd3 and Ga, a coarser mesh of k-points may change the gradient by up to a quarter, or by 0.04 × 10²¹ V/m² where it is small.", "Where the asymmetry is near 1, Vzz's sign and axis say little."]}, "run_times": {"this_property": ["Our DFT code, r²SCAN single point with electric field gradients (18 atoms, 9×9×9 k-mesh): 2.3 min on 4 vCPUs (Intel Xeon).", "Our DFT code, r²SCAN single point with electric field gradients on a coarser k-mesh as a check (18 atoms, 7×7×7 k-mesh): 2.6 min on 4 vCPUs (Intel Xeon).", "Our DFT code, r²SCAN single point (18 atoms, 7×7×7 k-mesh): 65 s on 16 vCPUs (Intel Xeon).", "Together these used 37 vCPU-minutes."]}}